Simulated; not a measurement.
{"formula": "Re3P4", "space_group": "C2/m", "property": "Raman spectrum", "method": {"name": "harmonic modes at Γ, from force constants by perturbation theory in r²SCAN", "program": "The DFT code, with our own scripts for the modes and their symmetries", "known_error": "In our tests on 8 metals, half of 23 measured Raman lines were met within 2.1%, but three were 13 to 15% off."}, "notes": ["Only a few kinds of bond are examined in naming a mode's motion, so it may also stretch others.", "The lines' areas aren't calculated.", "The k-points can move a metal's low modes far: in our tests a denser mesh raised one by half in one metal, and made a large imaginary one real in another.", "The values leave out spin–orbit coupling."], "caution": "Some of these results are doubtful; see the notes after them.", "values": {"lines_allowed_by_symmetry": 9, "strongest_line_cm-1": null, "strongest_line_percent_of_area": null, "strongest_line_efficiency_1e-9_per_cm_per_sr": null, "total_efficiency_1e-9_per_cm_per_sr": null, "lines": [{"frequency_cm-1": 164, "symmetry": "Bg", "kinetic_energy_and_motion": "Re 91%"}, {"frequency_cm-1": 170, "symmetry": "Ag", "kinetic_energy_and_motion": "Re 88%"}, {"frequency_cm-1": 211, "symmetry": "Ag", "kinetic_energy_and_motion": "Re 99%"}, {"frequency_cm-1": 280, "symmetry": "Ag", "kinetic_energy_and_motion": "P 95%"}, {"frequency_cm-1": 283, "symmetry": "Bg", "kinetic_energy_and_motion": "P 92%"}, {"frequency_cm-1": 318, "symmetry": "Bg", "kinetic_energy_and_motion": "P 99%; stretches Re–P"}, {"frequency_cm-1": 330, "symmetry": "Ag", "kinetic_energy_and_motion": "P 96%; stretches Re–P"}, {"frequency_cm-1": 426, "symmetry": "Ag", "kinetic_energy_and_motion": "P 97%; stretches Re–P"}, {"frequency_cm-1": 457, "symmetry": "Ag", "kinetic_energy_and_motion": "P 98%; stretches Re–P"}], "optical_modes_by_where_symmetry_allows_them": {"Raman": "6Ag + 3Bg", "infrared": "3Au + 6Bu"}}, "structure": {"cell": {"a": 12.188, "b": 3.031, "c": 6.039, "beta": 113.85}, "sites": [["Re", "2a", 0, 0, 0], ["Re", "4i", 0.2637, 0, 0.3189], ["P", "4i", 0.086, 0, 0.4363], ["P", "4i", 0.3512, 0, 0.0235]], "relaxed_in": "r²SCAN", "starting_structure": "a calculated one from the Materials Project"}, "ground_state": {"method": "r²SCAN", "program": "dft", "energy_above_hull_meV_per_atom": 0, "magnetic_order": "none"}, "notes_on_the_results": {"notes": ["In r²SCAN the crystal has no gap, so any laser would be in resonance.", "A separate calculation of its harmonic spectrum, by frozen waves, found no imaginary mode at its own wavevectors."]}, "run_times": {"this_property": ["r²SCAN DFPT Γ-point phonons with their ground state (7 atoms, 864 k-points): 16 min on 16 vCPUs (Intel Xeon)."]}}